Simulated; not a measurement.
{"formula": "Ca2Ta2O7", "space_group": "Cmcm", "property": "infrared spectrum", "method": {"name": "r²SCAN, from the harmonic vibrations at Γ and the Born charges", "program": "dft", "known_error": "In our tests of r²SCAN on 200 measured infrared and Raman lines of 41 crystals, half of the frequencies were within 1.6% and nine in ten within 7%, soft ones worst, but no intensity was compared with a measurement."}, "notes": ["By symmetry, the optical modes are 10Ag + 8B1g + 2B2g + 10B3g, seen in Raman spectra alone; 11B1u + 11B2u + 8B3u, seen in infrared spectra alone; and 3Au, seen in neither.", "Only a few kinds of bond are examined in naming a mode's motion, so it may also stretch others.", "The lines are at their harmonic, transverse frequencies, and a negative one is imaginary. Stability away from Γ wasn't calculated. Intensities are areas, averaged over directions and for a mole of the formula as it's written. A relative one has the largest as 100, and is null where symmetry forbids the line. Brackets give the direction of the field that is absorbed. Only the main shares of the kinetic energy are given.", "The values leave out spin–orbit coupling.", "The remaining notes are on the crystal's structure and ground state.", "In a wide-gap oxide of Ti, V, Nb, Ta, Mo or W, the gap in r²SCAN is typically 0 to 15% below the measured edge of absorption, by our tests."], "caution": "Some of these results are doubtful; see the notes after them.", "structure": {"cell": {"a": 3.892, "b": 27.05, "c": 5.585}, "sites": [["Ca", "4c", 0, 0.2808, 0.25], ["Ca", "4c", 0, 0.5566, 0.25], ["Ta", "4c", 0, 0.1603, 0.25], ["Ta", "4c", 0, 0.9457, 0.25], ["O", "4a", 0, 0, 0], ["O", "4c", 0, 0.454, 0.25], ["O", "4c", 0, 0.6485, 0.25], ["O", "8f", 0, 0.099, 0.0142], ["O", "8f", 0, 0.2079, 0.0048]], "relaxed_in": "r²SCAN", "starting_structure": "a guess, made by putting other elements into another crystal's structure, and relaxing or resizing it with learned potentials"}, "values": {"infrared_active_lines": 30, "strongest_line_cm-1": null, "as_calculated_for_the_unstable_structure": {"strongest_line_cm-1": 585, "its_intensity_km_per_mol": 2254, "total_intensity_km_per_mol": 15372, "highest_polar_longitudinal_frequency_cm-1": 913, "lines": [{"frequency_cm-1": -151, "symmetry": "B1u (∥ c)", "relative_intensity": 5, "raman_active": false, "kinetic_energy": "O 93%"}, {"frequency_cm-1": -90, "symmetry": "B1u (∥ c)", "relative_intensity": 64, "raman_active": false, "kinetic_energy": "O 67%, Ca 33%"}, {"frequency_cm-1": 32, "symmetry": "B3g", "relative_intensity": null, "raman_active": true, "kinetic_energy": "Ca 69%, Ta 23%"}, {"frequency_cm-1": 52, "symmetry": "B3u (∥ a)", "relative_intensity": 42, "raman_active": false, "kinetic_energy": "Ca 74%, O 25%"}, {"frequency_cm-1": 58, "symmetry": "B1g", "relative_intensity": null, "raman_active": true, "kinetic_energy": "Ta 74%, Ca 21%"}, {"frequency_cm-1": 67, "symmetry": "B1u (∥ c)", "relative_intensity": 1, "raman_active": false, "kinetic_energy": "Ca 50%, Ta 26%, O 24%"}, {"frequency_cm-1": 73, "symmetry": "B3u (∥ a)", "relative_intensity": 2, "raman_active": false, "kinetic_energy": "Ta 83%"}, {"frequency_cm-1": 81, "symmetry": "B3g", "relative_intensity": null, "raman_active": true, "kinetic_energy": "Ta 69%, O 16%, Ca 15%"}, {"frequency_cm-1": 84, "symmetry": "B1g", "relative_intensity": null, "raman_active": true, "kinetic_energy": "Ta 85%"}, {"frequency_cm-1": 109, "symmetry": "Ag", "relative_intensity": null, "raman_active": true, "kinetic_energy": "Ca 60%, Ta 27%"}, {"frequency_cm-1": 114, "symmetry": "B1g", "relative_intensity": null, "raman_active": true, "kinetic_energy": "Ca 67%, Ta 28%"}, {"frequency_cm-1": 118, "symmetry": "B2u (∥ b)", "relative_intensity": 8, "raman_active": false, "kinetic_energy": "Ca 49%, Ta 43%"}, {"frequency_cm-1": 123, "symmetry": "B3g", "relative_intensity": null, "raman_active": true, "kinetic_energy": "O 81%, Ta 15%"}, {"frequency_cm-1": 128, "symmetry": "B3u (∥ a)", "relative_intensity": 0, "raman_active": false, "kinetic_energy": "Ca 66%, Ta 24%"}, {"frequency_cm-1": 131, "symmetry": "Ag", "relative_intensity": null, "raman_active": true, "kinetic_energy": "Ta 67%, Ca 26%"}, {"frequency_cm-1": 133, "symmetry": "B1u (∥ c)", "relative_intensity": 0, "raman_active": false, "kinetic_energy": "O 39%, Ta 37%, Ca 24%"}, {"frequency_cm-1": 154, "symmetry": "B2u (∥ b)", "relative_intensity": 0, "raman_active": false, "kinetic_energy": "Ca 49%, O 29%, Ta 21%"}, {"frequency_cm-1": 176, "symmetry": "B3g", "relative_intensity": null, "raman_active": true, "kinetic_energy": "O 53%, Ca 30%, Ta 17%"}, {"frequency_cm-1": 177, "symmetry": "B1g", "relative_intensity": null, "raman_active": true, "kinetic_energy": "Ca 95%"}, {"frequency_cm-1": 184, "symmetry": "Ag", "relative_intensity": null, "raman_active": true, "kinetic_energy": "Ta 47%, O 29%, Ca 24%"}, {"frequency_cm-1": 194, "symmetry": "B3g", "relative_intensity": null, "raman_active": true, "kinetic_energy": "O 51%, Ca 26%, Ta 23%"}, {"frequency_cm-1": 199, "symmetry": "B1u (∥ c)", "relative_intensity": 1, "raman_active": false, "kinetic_energy": "O 91%"}, {"frequency_cm-1": 199, "symmetry": "B3u (∥ a)", "relative_intensity": 75, "raman_active": false, "kinetic_energy": "O 57%, Ca 22%, Ta 22%"}, {"frequency_cm-1": 206, "symmetry": "Au", "relative_intensity": null, "raman_active": false, "kinetic_energy": "O 100%"}, {"frequency_cm-1": 212, "symmetry": "B2u (∥ b)", "relative_intensity": 29, "raman_active": false, "kinetic_energy": "O 57%, Ca 37%"}, {"frequency_cm-1": 217, "symmetry": "Ag", "relative_intensity": null, "raman_active": true, "kinetic_energy": "Ca 74%"}, {"frequency_cm-1": 222, "symmetry": "B1u (∥ c)", "relative_intensity": 12, "raman_active": false, "kinetic_energy": "O 38%, Ca 32%, Ta 30%"}, {"frequency_cm-1": 232, "symmetry": "B2u (∥ b)", "relative_intensity": 8, "raman_active": false, "kinetic_energy": "O 54%, Ca 25%, Ta 21%"}, {"frequency_cm-1": 234, "symmetry": "B1g", "relative_intensity": null, "raman_active": true, "kinetic_energy": "O 91%"}, {"frequency_cm-1": 235, "symmetry": "B1u (∥ c)", "relative_intensity": 27, "raman_active": false, "kinetic_energy": "O 62%, Ca 30%"}, {"frequency_cm-1": 244, "symmetry": "B3g", "relative_intensity": null, "raman_active": true, "kinetic_energy": "O 78%, Ca 21%"}, {"frequency_cm-1": 255, "symmetry": "B2g", "relative_intensity": null, "raman_active": true, "kinetic_energy": "O 100%"}, {"frequency_cm-1": 260, "symmetry": "B3u (∥ a)", "relative_intensity": 16, "raman_active": false, "kinetic_energy": "O 89%"}, {"frequency_cm-1": 261, "symmetry": "Au", "relative_intensity": null, "raman_active": false, "kinetic_energy": "O 100%"}, {"frequency_cm-1": 297, "symmetry": "B2u (∥ b)", "relative_intensity": 54, "raman_active": false, "kinetic_energy": "O 69%, Ta 21%"}, {"frequency_cm-1": 301, "symmetry": "B3g", "relative_intensity": null, "raman_active": true, "kinetic_energy": "O 69%, Ca 18%"}, {"frequency_cm-1": 305, "symmetry": "B1u (∥ c)", "relative_intensity": 5, "raman_active": false, "kinetic_energy": "O 74%, Ta 17%"}, {"frequency_cm-1": 306, "symmetry": "Au", "relative_intensity": null, "raman_active": false, "kinetic_energy": "O 100%"}, {"frequency_cm-1": 315, "symmetry": "B2g", "relative_intensity": null, "raman_active": true, "kinetic_energy": "O 100%"}, {"frequency_cm-1": 315, "symmetry": "B3u (∥ a)", "relative_intensity": 7, "raman_active": false, "kinetic_energy": "O 90%"}, {"frequency_cm-1": 320, "symmetry": "Ag", "relative_intensity": null, "raman_active": true, "kinetic_energy": "O 88%"}, {"frequency_cm-1": 334, "symmetry": "B1g", "relative_intensity": null, "raman_active": true, "kinetic_energy": "O 98%"}, {"frequency_cm-1": 358, "symmetry": "Ag", "relative_intensity": null, "raman_active": true, "kinetic_energy": "O 78%, Ta 16%"}, {"frequency_cm-1": 364, "symmetry": "B2u (∥ b)", "relative_intensity": 2, "raman_active": false, "kinetic_energy": "O 83%"}, {"frequency_cm-1": 366, "symmetry": "B3g", "relative_intensity": null, "raman_active": true, "kinetic_energy": "O 54%, Ta 29%, Ca 16%"}, {"frequency_cm-1": 435, "symmetry": "Ag", "relative_intensity": null, "raman_active": true, "kinetic_energy": "O 95%"}, {"frequency_cm-1": 446, "symmetry": "Ag", "relative_intensity": null, "raman_active": true, "kinetic_energy": "O 87%"}, {"frequency_cm-1": 446, "symmetry": "B2u (∥ b)", "relative_intensity": 7, "raman_active": false, "kinetic_energy": "O 91%"}, {"frequency_cm-1": 464, "symmetry": "B2u (∥ b)", "relative_intensity": 0, "raman_active": false, "kinetic_energy": "O 97%"}, {"frequency_cm-1": 585, "symmetry": "B1u (∥ c)", "relative_intensity": 100, "raman_active": false, "kinetic_energy": "O 95%", "motion": "stretches Ta–O"}, {"frequency_cm-1": 602, "symmetry": "B1g", "relative_intensity": null, "raman_active": true, "kinetic_energy": "O 99%", "motion": "stretches Ta–O"}, {"frequency_cm-1": 602, "symmetry": "B3u (∥ a)", "relative_intensity": 42, "raman_active": false, "kinetic_energy": "O 99%", "motion": "stretches Ta–O"}, {"frequency_cm-1": 628, "symmetry": "B3g", "relative_intensity": null, "raman_active": true, "kinetic_energy": "O 96%", "motion": "stretches Ta–O"}, {"frequency_cm-1": 637, "symmetry": "B1u (∥ c)", "relative_intensity": 10, "raman_active": false, "kinetic_energy": "O 99%", "motion": "stretches Ta–O"}, {"frequency_cm-1": 647, "symmetry": "B1g", "relative_intensity": null, "raman_active": true, "kinetic_energy": "O 99%", "motion": "stretches Ta–O"}, {"frequency_cm-1": 656, "symmetry": "B2u (∥ b)", "relative_intensity": 81, "raman_active": false, "kinetic_energy": "O 97%", "motion": "stretches Ta–O"}, {"frequency_cm-1": 667, "symmetry": "B3u (∥ a)", "relative_intensity": 72, "raman_active": false, "kinetic_energy": "O 99%", "motion": "stretches Ta–O"}, {"frequency_cm-1": 684, "symmetry": "B1u (∥ c)", "relative_intensity": 6, "raman_active": false, "kinetic_energy": "O 96%", "motion": "stretches Ta–O"}, {"frequency_cm-1": 697, "symmetry": "B3g", "relative_intensity": null, "raman_active": true, "kinetic_energy": "O 94%", "motion": "stretches Ta–O"}, {"frequency_cm-1": 815, "symmetry": "Ag", "relative_intensity": null, "raman_active": true, "kinetic_energy": "O 94%", "motion": "stretches Ta–O"}, {"frequency_cm-1": 833, "symmetry": "B2u (∥ b)", "relative_intensity": 0, "raman_active": false, "kinetic_energy": "O 95%", "motion": "stretches Ta–O"}, {"frequency_cm-1": 894, "symmetry": "Ag", "relative_intensity": null, "raman_active": true, "kinetic_energy": "O 97%", "motion": "stretches Ta–O"}, {"frequency_cm-1": 909, "symmetry": "B2u (∥ b)", "relative_intensity": 1, "raman_active": false, "kinetic_energy": "O 100%", "motion": "stretches Ta–O"}]}}, "ground_state": {"method": "r²SCAN", "program": "dft", "energy_above_hull_meV_per_atom": 36, "magnetic_order": "none"}, "notes_on_the_results": {"notes": ["The second strongest line, at 656 cm⁻¹, is 81% as strong as the strongest, so a small error could make them change places. No line or strength counts as a value, since the structure is unstable.", "The Born charges, as means over directions and each element's atoms, are 2.51 for Ca, 7.01 for Ta and −2.72 for O. A line's dipole needn't follow from the mean Born charges, since their principal values run from −5.79 to −1.22 for O.", "An imaginary frequency means that in r²SCAN the crystal would distort along that vibration. Moving the atoms along the vibration at 151i cm⁻¹ would lower the space group to Cmc2_1.", "The remaining notes are on the crystal's structure and ground state.", "The crystal lies 36 meV per atom above another structure of this formula, one built by analogy with a form of Ca₂Nb₂O₇, in space group P2_1.", "Another structure of this formula, a measured one (COD 1001177) in space group Fd-3m, lies 21 meV per atom below the crystal."]}, "run_times": {"this_property": ["r²SCAN DFPT Γ-point phonons, permittivity and Born charges with their ground state (22 atoms, 40 k-points, further k-points of its own for the field's response): 96 s on 16 vCPUs (Intel Xeon)."]}}